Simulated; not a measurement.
{"material": "amorphous SiO₂/largely crystalline HfO₂ with an oxide layer of 75% B and 25% Li", "family": "dipole layers between amorphous silica and largely crystalline hafnia", "design": {"dopant": "Li", "codopant": "B", "share": 75}, "added_cations_1e14_per_cm2": {"B": 5.44, "Li": 1.81}, "method": "Learned potentials made this structure. NEP89 quenched the two films, and PET-MAD relaxed them, and then, with every mass set to 25 u, melted the middle of the stack at 5000 K, held it at 3200 K for 4.5 ps, cooled it to 1400 K in 9 ps and then to 100 K, and relaxed it. r²SCAN at 500 eV (PAW, Γ point, dipole correction) then relaxed it for up to 12 steps, towards 0.12 eV/Å. Atoms tagged 0 stayed where the potentials put them, and those tagged 2 moved as one body. The undoped stacks' and crystalline oxides' values were calculated beforehand in the DFT code, with the same PAW files. A threshold shift is the vacuum step of a blank, which is the same stack with a layer of HfO₂, less this stack's.", "check_against_measurements": "This method missed its check: for six elements, differences between mean shifts were 0.32 V off, where 0.25 was allowed and predicting no change gives 0.44. That supports a large change's direction, and not its size. The other quantities are unchecked. No measured shift was compared for B. No measured shift was compared for Li.", "limits": "There is no silicon channel, gate metal or fixed charge, and the layer was put at the interface by hand. The potentials have no explicit long-range electrostatics. PET-MAD's energies favour large dipoles more than r²SCAN's do, so it probably exaggerates differences between layers. The slab's free faces can set its gap. The melt's height is fixed by an assumed volume for each oxide, which the added thickness mostly repeats.", "note": "This is one small glass. Its step scatters from glass to glass by 0.6 to 1.2 V, depending on the layer, so only the mean of many is a prediction. A state's shares are as the DFT code divides it among the atoms, and another division would give other shares.", "zero_of_the_shifts": "The blank only adds HfO₂ to HfO₂, which should shift nothing, yet its vacuum step lies 0.26 ± 0.05 V from that of the stack with no layer, for an unknown cause. So the zero of these shifts is unsure by about that much, and those from the blank were mostly more negative than the measured ones.", "threshold_shift_of_all_cells_V": {"mean": -0.619, "standard_error": 0.096, "cells": 128, "mean_from_the_stack_with_no_layer": -0.355}, "r2SCAN": {"vacuum_step_hafnia_less_silica_eV": -0.791, "slab_gap_eV": 4.556, "highest_filled_state_shares": {"O": 0.93, "Si": 0.05, "Hf": 0.0, "B": 0.0, "Li": 0.02}, "lowest_empty_state_shares": {"O": 0.41, "Si": 0.0, "Hf": 0.59, "B": 0.0, "Li": 0.0}, "threshold_shift_V": -1.132, "largest_force_left_eV_per_angstrom": 0.099, "dopants": {"B": {"effective_coordination_number": 2.95, "oxygen_bond_angstrom": 1.368, "share_of_its_oxygens_on_Si": 0.47, "share_of_its_oxygens_on_Hf": 0.47}, "Li": {"effective_coordination_number": 2.18, "oxygen_bond_angstrom": 1.916, "share_of_its_oxygens_on_Si": 0.4, "share_of_its_oxygens_on_Hf": 0.6}}, "Si_O_Si_bridges": 43, "oxygens_on_one_Si": 10, "O_O_bonds": 0}, "structure_from_the_learned_potentials": {"cell_angstrom": [10.5, 10.5, 28.0], "elements": "O O O O O Si O Si O O O O Si O Si O Si O Si O O O O Si O Si Si Si O Si O O O Si O Si Si O Si Si O O Si O O Si O Si O O O O O O O Si Si O O O O Si O O O O O O Si O O Si O O O O Hf O Hf Hf Hf Hf O O O O O O O Hf O O O O O O Hf O Hf Hf O O O O O O Hf O O O O Hf O Hf O O O Hf O Hf O O O O Hf O O O O O Hf Hf Hf O O Hf Hf O O Hf O Hf Hf Hf B Li B O O O O O O B B B O O B O Li O", "tags": "111010001010100110011111111010010001111111010010001100111010000001000010112111222221212221211121221211112122112121212222221122122212111112112112111111111111111111", "positions_angstrom": [[4.372, 1.525, 10.386], [2.382, 7.721, 9.749], [5.971, 5.712, 11.408], [7.817, 4.798, 7.824], [0.094, 3.711, 11.974], [1.522, 1.25, 6.073], [5.402, 3.393, 7.567], [4.64, 0.647, 6.204], [8.312, 9.813, 13.285], [2.52, 8.545, 5.253], [4.229, 4.677, 9.6], [1.077, 5.396, 6.554], [4.542, 0.251, 9.321], [9.558, 6.74, 7.785], [8.636, 4.002, 6.667], [9.511, 0.919, 9.065], [2.728, 8.876, 13.867], [3.071, 0.876, 5.959], [10.462, 2.067, 8.426], [2.177, 2.113, 11.823], [2.436, 7.662, 15.0], [7.582, 6.767, 9.624], [2.489, 8.479, 12.332], [10.033, 6.584, 12.769], [8.577, 2.755, 10.595], [2.216, 7.248, 11.294], [0.673, 2.223, 12.374], [1.106, 8.886, 5.97], [8.586, 6.168, 12.081], [4.436, 5.568, 5.572], [0.708, 10.421, 5.51], [0.526, 3.008, 9.6], [4.964, 9.688, 5.57], [10.241, 6.297, 6.365], [1.336, 2.779, 5.467], [7.239, 9.725, 12.085], [4.489, 5.063, 11.152], [7.868, 0.101, 10.883], [3.789, 2.157, 11.755], [9.018, 1.163, 10.598], [3.338, 6.109, 11.598], [9.554, 5.128, 9.85], [2.011, 4.146, 6.1], [10.252, 1.076, 11.662], [1.316, 8.785, 7.597], [4.153, 4.334, 8.051], [0.462, 2.109, 13.947], [5.995, 3.208, 6.042], [0.04, 7.7, 5.587], [4.352, 5.691, 7.192], [0.718, 6.702, 11.647], [8.858, 6.726, 15.857], [7.597, 3.036, 5.937], [9.241, 5.176, 5.698], [2.99, 10.214, 9.134], [9.897, 3.731, 10.532], [7.278, 6.667, 11.269], [9.753, 3.099, 7.408], [6.961, 8.175, 11.714], [5.626, 4.54, 5.178], [3.855, 8.33, 7.492], [4.02, 8.399, 5.862], [4.667, 7.1, 5.126], [5.421, 1.825, 5.438], [1.115, 1.322, 7.618], [5.476, 9.61, 9.849], [2.792, 3.655, 7.453], [5.012, 0.698, 7.788], [2.661, 8.774, 8.514], [3.067, 4.83, 5.058], [4.34, 3.676, 11.976], [8.626, 5.834, 8.753], [2.379, 0.321, 19.263], [5.711, 5.594, 19.34], [2.287, 2.054, 22.941], [4.106, 2.774, 17.29], [4.091, 9.436, 18.812], [8.804, 9.02, 15.403], [7.536, 8.451, 22.514], [2.285, 5.865, 21.419], [0.536, 8.452, 22.517], [0.537, 3.201, 22.516], [7.537, 6.978, 21.126], [9.307, 0.409, 19.296], [0.536, 9.703, 20.932], [0.569, 0.542, 17.379], [0.537, 1.73, 21.126], [5.787, 7.306, 22.94], [0.537, 4.453, 20.934], [9.606, 4.968, 15.59], [9.284, 9.745, 22.887], [7.28, 8.128, 16.995], [2.27, 5.637, 19.239], [0.687, 5.435, 17.043], [9.285, 2.054, 22.94], [9.453, 3.096, 18.775], [4.037, 8.451, 22.517], [7.535, 1.728, 21.126], [5.821, 1.616, 17.575], [5.786, 5.865, 21.418], [7.958, 3.93, 15.004], [5.881, 3.086, 18.981], [4.034, 5.542, 17.309], [7.132, 5.41, 17.267], [2.286, 7.304, 22.942], [4.08, 8.014, 17.297], [5.785, 0.616, 21.416], [9.286, 7.304, 22.942], [7.59, 0.38, 17.37], [5.758, 0.338, 19.258], [4.034, 4.451, 20.935], [0.538, 9.474, 18.773], [7.536, 9.702, 20.93], [2.389, 6.848, 17.543], [4.034, 9.701, 20.933], [1.038, 8.389, 16.789], [2.284, 9.746, 22.89], [2.285, 0.616, 21.417], [0.536, 6.979, 21.127], [9.286, 0.616, 21.415], [5.786, 2.055, 22.941], [5.785, 4.497, 22.892], [2.109, 2.174, 15.635], [9.26, 5.54, 19.319], [7.536, 3.2, 22.517], [4.036, 1.729, 21.127], [9.375, 8.447, 18.711], [4.036, 6.977, 21.13], [7.534, 4.452, 20.933], [2.283, 4.496, 22.893], [7.591, 4.312, 18.793], [9.286, 5.865, 21.417], [7.627, 9.4, 18.787], [2.081, 3.125, 18.737], [6.062, 2.386, 15.518], [2.469, 1.529, 17.552], [4.035, 4.171, 18.781], [9.286, 4.494, 22.89], [2.229, 8.277, 18.995], [9.288, 1.528, 17.567], [5.786, 9.746, 22.889], [0.466, 4.481, 18.837], [5.758, 6.804, 17.7], [4.036, 3.2, 22.518], [8.336, 7.93, 16.125], [4.151, 2.505, 15.077], [1.524, 8.617, 15.57], [7.658, 2.867, 17.098], [4.173, 1.362, 13.151], [10.402, 5.508, 13.911], [4.121, 0.292, 17.264], [5.878, 8.298, 19.088], [9.855, 8.04, 13.454], [0.836, 2.36, 15.232], [4.763, 0.12, 13.255], [9.016, 8.945, 14.053], [10.34, 2.851, 16.096], [5.926, 10.44, 12.633], [7.19, 3.108, 15.739], [1.522, 9.69, 14.689], [6.35, 8.351, 9.035], [4.153, 9.614, 13.965]]}, "structure_after_r2SCAN": {"cell_angstrom": [10.5, 10.5, 28.0], "elements": "O O O O O Si O Si O O O O Si O Si O Si O Si O O O O Si O Si Si Si O Si O O O Si O Si Si O Si Si O O Si O O Si O Si O O O O O O O Si Si O O O O Si O O O O O O Si O O Si O O O O Hf O Hf Hf Hf Hf O O O O O O O Hf O O O O O O Hf O Hf Hf O O O O O O Hf O O O O Hf O Hf O O O Hf O Hf O O O O Hf O O O O O Hf Hf Hf O O Hf Hf O O Hf O Hf Hf Hf B Li B O O O O O O B B B O O B O Li O", "tags": "111010001010100110011111111010010001111111010010001100111010000001000010112111222221212221211121221211112122112121212222221122122212111112112112111111111111111111", "positions_angstrom": [[4.316, 1.644, 10.256], [2.397, 7.706, 9.731], [6.06, 5.68, 11.403], [7.817, 4.798, 7.824], [0.024, 3.674, 12.003], [1.522, 1.25, 6.073], [5.402, 3.393, 7.567], [4.64, 0.647, 6.204], [8.533, 9.704, 13.2], [2.52, 8.545, 5.253], [4.258, 4.685, 9.599], [1.077, 5.396, 6.554], [4.514, 0.295, 9.312], [9.558, 6.74, 7.785], [8.636, 4.002, 6.667], [9.533, 0.895, 9.049], [2.87, 8.863, 13.798], [3.071, 0.876, 5.959], [10.462, 2.067, 8.426], [2.186, 2.227, 11.758], [2.64, 7.667, 14.955], [7.656, 6.818, 9.655], [2.504, 8.474, 12.291], [10.155, 6.56, 12.792], [8.558, 2.677, 10.603], [2.272, 7.224, 11.272], [0.703, 2.222, 12.372], [1.106, 8.886, 5.97], [8.655, 6.268, 12.139], [4.436, 5.568, 5.572], [0.708, 10.421, 5.51], [0.498, 3.008, 9.61], [4.964, 9.688, 5.57], [10.241, 6.297, 6.365], [1.336, 2.779, 5.467], [7.353, 9.702, 12.128], [4.56, 5.061, 11.144], [7.975, -0.04, 10.832], [3.792, 2.186, 11.679], [9.065, 1.108, 10.592], [3.442, 6.138, 11.592], [9.489, 5.085, 9.878], [2.011, 4.146, 6.1], [10.3, 1.053, 11.655], [1.316, 8.785, 7.597], [4.153, 4.334, 8.051], [0.643, 2.032, 13.948], [5.995, 3.208, 6.042], [0.04, 7.7, 5.587], [4.352, 5.691, 7.192], [0.8, 6.617, 11.622], [9.079, 6.837, 15.766], [7.597, 3.036, 5.937], [9.241, 5.176, 5.698], [2.978, 10.218, 9.128], [9.852, 3.691, 10.552], [7.338, 6.678, 11.292], [9.753, 3.099, 7.408], [6.932, 8.189, 11.701], [5.626, 4.54, 5.178], [3.855, 8.33, 7.492], [4.02, 8.399, 5.862], [4.667, 7.1, 5.126], [5.421, 1.825, 5.438], [1.115, 1.322, 7.618], [5.446, 9.724, 9.96], [2.792, 3.655, 7.453], [5.012, 0.698, 7.788], [2.661, 8.774, 8.514], [3.067, 4.83, 5.058], [4.398, 3.678, 11.972], [8.626, 5.834, 8.753], [2.635, 0.339, 19.228], [5.993, 5.605, 19.289], [2.556, 2.061, 22.914], [4.343, 2.807, 17.264], [4.344, 9.449, 18.785], [9.063, 9.13, 15.375], [7.805, 8.459, 22.487], [2.554, 5.873, 21.391], [0.805, 8.46, 22.489], [0.805, 3.208, 22.489], [7.805, 6.986, 21.099], [9.564, 0.438, 19.257], [0.804, 9.71, 20.904], [0.819, 0.581, 17.342], [0.806, 1.737, 21.099], [6.056, 7.314, 22.913], [0.806, 4.46, 20.906], [9.723, 5.029, 15.649], [9.553, 9.753, 22.86], [7.524, 8.208, 16.954], [2.545, 5.65, 19.202], [0.909, 5.47, 17.03], [9.554, 2.061, 22.912], [9.714, 3.12, 18.73], [4.306, 8.459, 22.49], [7.804, 1.736, 21.098], [6.061, 1.633, 17.552], [6.054, 5.872, 21.391], [8.122, 3.986, 14.952], [6.134, 3.099, 18.948], [4.306, 5.56, 17.272], [7.493, 5.467, 17.241], [2.554, 7.312, 22.915], [4.339, 8.033, 17.273], [6.054, 0.623, 21.388], [9.555, 7.312, 22.914], [7.833, 0.424, 17.34], [6.017, 0.346, 19.225], [4.303, 4.458, 20.908], [0.788, 9.504, 18.745], [7.804, 9.71, 20.903], [2.642, 6.866, 17.519], [4.303, 9.709, 20.906], [1.29, 8.416, 16.776], [2.552, 9.754, 22.863], [2.554, 0.624, 21.389], [0.805, 6.987, 21.1], [9.555, 0.624, 21.388], [6.055, 2.063, 22.914], [6.054, 4.504, 22.865], [2.31, 2.291, 15.627], [9.528, 5.552, 19.296], [7.805, 3.208, 22.489], [4.305, 1.736, 21.1], [9.623, 8.481, 18.672], [4.304, 6.985, 21.103], [7.802, 4.46, 20.906], [2.552, 4.503, 22.866], [7.86, 4.33, 18.775], [9.555, 5.873, 21.39], [7.878, 9.44, 18.761], [2.336, 3.138, 18.715], [6.257, 2.437, 15.502], [2.707, 1.551, 17.524], [4.29, 4.197, 18.756], [9.554, 4.502, 22.862], [2.481, 8.292, 18.968], [9.533, 1.558, 17.518], [6.055, 9.754, 22.862], [0.73, 4.498, 18.818], [6.038, 6.832, 17.665], [4.305, 3.208, 22.49], [8.579, 8.034, 16.086], [4.346, 2.78, 15.265], [1.748, 8.633, 15.55], [7.899, 2.91, 17.053], [4.182, 1.251, 12.958], [10.502, 5.463, 13.919], [4.364, 0.319, 17.244], [6.141, 8.305, 19.06], [10.128, 8.021, 13.491], [1.028, 2.4, 15.211], [4.892, 0.103, 13.154], [9.275, 8.94, 14.034], [10.524, 2.89, 16.054], [6.173, 10.561, 12.756], [7.39, 3.154, 15.709], [1.735, 9.712, 14.673], [6.813, 8.759, 9.445], [4.331, 9.531, 13.799]]}, "run_times": ["melt and quench of 2 cells with the learned potential PET-MAD, 64 runs (162 atoms): 2,270 to 5,914 s each on 4 vCPUs (AMD EPYC, Intel Xeon).", "r²SCAN relaxation, 128 runs (162 atoms): 100 to 643 s each on 16 vCPUs (AMD EPYC, Intel Xeon).", "HSE06 single point, 4 runs (162 atoms): 391 to 588 s each on 16 vCPUs (AMD EPYC)."]}